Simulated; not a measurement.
{"formula": "ErBiW2O9", "space_group": "Pnma", "property": "relaxed structure and ground state", "method": {"name": "PBE+U (U = 6.2 eV on W)", "program": "our DFT code", "in_general": "The crystal is relaxed with density functional theory in our DFT code, a plane-wave PAW code, using PBE+U, with spin. That is PBE, a GGA functional, with Dudarev's U of 2.4 eV on V, 2.8 eV on Cr, 3.9 eV on Mn, 3.5 eV on Fe, 3.32 eV on Co, 6.2 eV on Ni, 4.38 eV on Mo and 6.2 eV on W. DFT starts from a learned potential's guess (PET-MAD or PET-OMat) where that lies near the starting structure, and from the starting structure too where the guess goes far. A few collinear magnetic orders are tried wherever a moment survives, and the relaxation keeps the starting symmetry unless such an order, or an order of the orbitals, lowers it. All this is at 0 K, for perfectly ordered crystals, without zero-point energy, spin–orbit coupling or long-range dispersion forces. Each U acts on the metal's d orbitals, made orthogonal to its neighbours' orbitals. The values are those that Wang et al. use (2021, Sci. Rep. 11, 15496), but we refitted V's, Cr's and Fe's to measured enthalpies, since theirs act on other orbitals and are too strong on these. With a U the d electrons can settle in several states. So where a magnetic ion's electrons have a choice of orbitals, or a magnet has little or no gap, our DFT code searches for the lowest state within the cell. Where its orbitals have less symmetry than the crystal, the atoms are free to follow.", "caveats": ["Holding 4f in the core leaves false steps in formation energy. Beyond La's own error against measurement, our sesquioxides in plain PBE are bound too weakly by 0.5 eV for each Pr, 0.3 for Nd and 0.2 for Sm or Lu, while Gd to Tm lie within 0.1.", "The steps are smaller in halides and alloys. The energy above competing phases mostly cancels these steps. A frozen 4f shell overstates the lanthanides' contraction. In our r²SCAN tests against measured cells, insulators' volumes were typically 2% too large with Pr or Nd and 1 to 2% too small with Dy to Tm, against 0.5% too large with Y, La or Lu.", "Spin–orbit coupling, which is left out, may narrow this gap. In our tests on 266 insulators with bismuth, pooled over methods from PBE and r²SCAN to hybrids and G₀W₀, it took 0.45 eV off the gap in the median, and up to 1.7.", "The reference energies of O₂, F₂, Cl₂ and each metal with a U, and most values of U, were fitted to measured formation enthalpies, which may have included this crystal's.", "Our PAW files hold the 4f electrons of Er in the core, as those of a trivalent ion, so its 4f moments and levels are left out unless a method treats that shell by name."]}, "notes": ["Er is calculated as trivalent, with its 4f electrons held in the core, so their moment and levels are left out. Its PAW file is pslibrary's, regenerated by Quantum ESPRESSO 7.5's atomic code with an added f projector that was set by agreement with VASP."], "structure": {"cell": {"a": 32.497, "b": 5.711, "c": 3.926}, "sites": [["Er", "4c", 0.168, 0.25, 0.2403], ["Bi", "4c", 0.0261, 0.25, 0.7708], ["W", "4c", 0.2931, 0.25, 0.2879], ["W", "4c", 0.4188, 0.25, 0.782], ["O", "4c", 0.2385, 0.25, 0.2345], ["O", "4c", 0.297, 0.25, 0.7497], ["O", "4c", 0.4254, 0.25, 0.2462], ["O", "8d", 0.0302, 0.5212, 0.2417], ["O", "8d", 0.115, 0.5024, 0.2403], ["O", "8d", 0.1796, 0.0286, 0.7372]], "relaxed_in": "PBE+U (U = 6.2 eV on W)", "starting_structure": "a calculated one from the Materials Project", "before_relaxation": {"space_group": "Pnma", "cell": {"a": 32.713, "b": 5.749, "c": 3.916}, "sites": [["Er", "4c", 0.1672, 0.25, 0.2399], ["Bi", "4c", 0.0267, 0.25, 0.7732], ["W", "4c", 0.2934, 0.25, 0.2684], ["W", "4c", 0.42, 0.25, 0.7629], ["O", "4c", 0.2382, 0.25, 0.2359], ["O", "4c", 0.2977, 0.25, 0.7479], ["O", "4c", 0.4267, 0.25, 0.2486], ["O", "8d", 0.0294, 0.5198, 0.2442], ["O", "8d", 0.1143, 0.5002, 0.2429], ["O", "8d", 0.1787, 0.0309, 0.7379]]}}, "values": {"volume_Å3_per_atom": 14.01, "density_g_per_cm3": 8.09, "formation_energy_eV_per_atom": -2.476, "band_gap_eV": 2.98, "least_direct_gap_eV": 3.15, "magnetic_order_without_4f_moments": "none"}, "notes_on_the_results": {"notes": ["Relaxed ErBiW₂O₉: space group Pnma, 52 atoms in the primitive cell, 14.01 Å³ per atom, 8.09 g/cm³", "Neighbours: Er has 7 O at 2.24 to 2.38 Å [2 more O at 3.07 Å]. Bi has 6 O (2 at 2.25, 2 at 2.42 and 2 at 2.59 Å). W1 has 5 O (4 at 1.78 to 1.83 and 1 at 2.12 Å) [WO₅ trigonal bipyramid]. W2 has 6 O (3 at 1.80 to 1.84 and 3 at 2.11 to 2.12 Å) [WO₆ octahedron, uneven bonds, angles 76 to 104°]. O1 and O5 have 1 W at 1.78 to 1.80 Å and 1 Er at 2.24 to 2.29 Å. O2 and O3 have 2 W (1 at 1.82 to 1.84 and 1 at 2.11 to 2.12 Å) (167 to 172° apart). O4 has 1 W at 2.12 Å and 3 Bi (1 at 2.25, 1 at 2.42 and 1 at 2.59 Å). O6 has 1 W at 1.83 Å and 2 Er at 2.36 and 2.38 Å. The shortest Bi–W distance is 3.49 Å, Er–W 3.59 Å, Bi–Bi 3.78 Å, Er–Er 3.93 Å and W–W 3.93 Å.", "Formation energy: −2.476 eV per atom, from hcp Er (space group P6_3/mmc), rhombohedral Bi (space group R-3m), W's fitted energy and O₂'s fitted energy.", "Holding 4f in the core leaves false steps in formation energy. Beyond La's own error against measurement, our sesquioxides in plain PBE are bound too weakly by 0.5 eV for each Pr, 0.3 for Nd and 0.2 for Sm or Lu, while Gd to Tm lie within 0.1. The steps are smaller in halides and alloys. The energy above competing phases mostly cancels these steps. A frozen 4f shell overstates the lanthanides' contraction. In our r²SCAN tests against measured cells, insulators' volumes were typically 2% too large with Pr or Nd and 1 to 2% too small with Dy to Tm, against 0.5% too large with Y, La or Lu.", "Magnetism: no moments survive from a start with parallel spins. Er's 4f moment is left out, since its 4f electrons are held in the core.", "Occupations of the d shells' natural orbitals, out of 1 for each spin, with U = 6.2 eV on W: W1, 0.39 × 2, 0.37, 0.34, 0.30 in both spins; W2, 0.40, 0.38, 0.35 × 2, 0.32 in both spins.", "Band gap (PBE+U): 2.98 eV, indirect, from a point near k = (0, 0.44, 0.5) to Γ. The least direct gap is 3.15 eV, at a point near k = (0, 0, 0.44). Spin–orbit coupling, which is left out, may narrow this gap. In our tests on 266 insulators with bismuth, pooled over methods from PBE and r²SCAN to hybrids and G₀W₀, it took 0.45 eV off the gap in the median, and up to 1.7. Here k is in the reciprocal axes of the conventional cell."]}, "run_times": {"this_calculation": ["The learned potential PET-OMat, first guess at the structure, which DFT may not use (52 atoms): 13 s on 4 vCPUs (AMD EPYC).", "Our DFT code, PBE+U single point, 2 runs (52 atoms): 29 s (60 k-points) and 78 s (20 k-points, spin-polarised) on 16 vCPUs.", "Our DFT code, PBE+U relaxation (52 atoms, 20 k-points, 17 steps): 3.3 min on 16 vCPUs (AMD EPYC).", "Our DFT code, PBE+U single point with band energies, 4 runs (52 atoms, 60 k-points): from 42 s (bands at 28 k-points) to 1.9 min (bands at 34 k-points) on 16 vCPUs, summing to 5.5 min.", "Together these used 2.8 vCPU-hours."]}}